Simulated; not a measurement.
{"formula": "ZrV2Te6", "space_group": "C2/m", "property": "Bader charges", "method": {"name": "r²SCAN+rVV10, with Bader's analysis of the density", "program": "our DFT code", "known_error": "In our tests on over 100 crystals, our DFT code's and VASP's mean charges of an element differed by 0.01 e in the median, and by about 0.3 e at most, in perchlorates, where our DFT code's match a calculation with all the electrons."}, "notes": ["Sites are numbered by element in the order of the structure's list, and are given only where an element's atoms differ by 0.05 e or more.", "A Bader charge is not an oxidation state: in a salt it's usually smaller, and in an alloy it also counts how the atoms share the space.", "Our own script averages the atoms' charges, and gives any maximum of the density on a bond between two like atoms of a non-metal or metalloid to those atoms.", "Electrons between the atoms, as in an electride, count as an atom's unless the density has a maximum there.", "The values leave out spin–orbit coupling.", "The remaining notes are on the crystal's structure and ground state.", "r²SCAN+rVV10 can give a metal moments that are too large, or that the real one lacks, and can choose the wrong order."], "caution": "The crystal's structure or ground state is in some doubt; see the notes after the results.", "structure": {"cell": {"a": 14.754, "b": 3.743, "c": 9.378, "beta": 106.87}, "sites": [["Zr", "2a", 0, 0, 0], ["V", "4i", 0.3447, 0, 0.6809], ["Te", "4i", 0.0211, 0, 0.3162], ["Te", "4i", 0.2979, 0, 0.3732], ["Te", "4i", 0.3502, 0, 0.9752]], "relaxed_in": "r²SCAN+rVV10", "starting_structure": "a calculated one from the Alexandria database"}, "values": {"mean_charges_e": {"Zr": 1.67, "V": 1.14, "Te": -0.66}, "charges_of_unlike_sites_e": {"Te1": -0.67, "Te2": -0.55, "Te3": -0.76}, "mean_basin_volumes_Å3": {"Zr": 14.6, "V": 11.8, "Te": 34.9}}, "ground_state": {"method": "r²SCAN+rVV10", "program": "our DFT code", "energy_above_hull_meV_per_atom": 90, "magnetic_order": "ferromagnetic", "kind_of_order_is_decided_in_this_method": false}, "notes_on_the_results": {"notes": ["The remaining notes are on the crystal's structure and ground state.", "The magnetic order is undecided, since the lowest states are too close to rank with confidence."]}, "run_times": {"this_property": ["Our DFT code, r²SCAN+rVV10 single point with Bader charges (9 atoms, 432 k-points, spin-polarised): 69 s on 16 vCPUs (AMD EPYC)."]}}